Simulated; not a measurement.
{"fragment": "SiHF2", "formula": "SiHF2", "face": "tetragonal MoSi₂(112)", "about": "Part of a network of reactions for the thermal atomic layer deposition of MoSi2 on itself. The slab was cut from the crystal at rev-vdW-DF2's lattice (a = 3.215, c = 7.867 Å), and is 8.3 Å thick, with its lowest 57% of atoms held and Si outermost. In rev-vdW-DF2 it had the lowest surface energy of 19 endings of 9 low-index faces that aren't polar, each in its smallest cell, at chemical potentials midway between those of the film's equilibria with its two neighbouring solids. In rev-vdW-DF2's tests of this slab with Cl, CO and an adatom, a finer k-mesh than the energies' moved an energy of adsorption by up to 0.02 eV (1.8%), a wider cell (where the site was the same) by 0.03 eV (2.3%), and more held layers by 0.09 eV (7.4%), where the percentages are of those energies' mean size. Its outer atoms shift off their symmetric places, in patterns that lie within 0.02 eV a cell of one another. The film is taken to be this form of the crystal, though it may grow in another, or be amorphous.", "method": "Plane-wave PAW DFT. rev-vdW-DF2 made the structures and vibrations, from starts that learned potentials proposed, and r²SCAN+rVV10, optB88-vdW and RPBE are single points on those structures. optB88-vdW is close kin to rev-vdW-DF2, so their agreement shows little, and RPBE has no dispersion, so it binds large fragments too weakly. A star marks what is adsorbed. Each fragment is alone in its cell on a clean face, where a film that grows is crowded and rough. Energies are electronic, with no zero-point energy unless they say so. The slab is Mo24Si60, with its lowest 48 atoms held, in a cell of 1.24 nm² by 25 Å, with a dipole correction. Its k-mesh is 2×2 shifted for structures and 3×3 for energies, which are extrapolated from a Gaussian smearing of 0.2 eV. Each energy had a search for lower electronic states. rev-vdW-DF2's also tested for a magnet, and the other methods have spin only where it found one. Free molecules and solids were relaxed in rev-vdW-DF2 too, in cells and meshes of their own, and each method has one cutoff for them and the slab. Atoms count as bonded within 1.22 times the sum of their covalent radii plus 0.1 Å, and hollows of different stacking aren't told apart. Wavenumbers are with the slab held still, so by the reduced mass the stretch of a bond to one of its atoms is too low, by up to about half where that atom is much the lighter.", "search": "The learned potential PET-MAD relaxed 48 starts, which were made by docking it at random sites. It then tried 32 changes to the lowest. Another learned potential relaxed 96 more starts. DFT relaxed 5 of the proposed structures.", "known_errors": ["Against 9 binding energies of H, O and small molecules on Ru, Rh and Ir, derived from measurements, the mean absolute error was 0.33 eV (29% of the mean size) in rev-vdW-DF2, 0.49 (43%) in r²SCAN+rVV10, 0.33 (29%) in optB88-vdW and 0.29 (25%) in RPBE. In rev-vdW-DF2, all of them were too strong. RPBE's error is mostly that of NH₃ and two alkanes, which it binds too weakly or not at all. In rev-vdW-DF2, 7 differences between them of over 0.2 eV (0.61 on average) were 25% off, and 100% had the right sign. So rev-vdW-DF2 missed our pass mark (0.2 eV and 25%, with differences under 50% off and 85% right in sign). Trends between faces are barely tested. No measured case had a halogen, a precursor or a large ligand, or was on Mo or a compound.", "A random 75 early fragments were searched again, about three times as hard and from another seed. In rev-vdW-DF2 that found a state over 0.1 eV lower (3% of a mean formation energy) in 6 of them, by at most 0.8 eV. The larger ones among them had had about 50 to 65 starts on PET-MAD, where later ones have 112."], "first_starts_that_became_something_else_on_PET-MAD": {"SiHF* + F*": 5, "SiF2* + H*": 3}, "formation_energy_eV": {"reaction": "2 HF(g) + SiH4(g) → SiHF2* + 2.5 H2(g)", "rev-vdW-DF2": -3.22, "r²SCAN+rVV10": -3.42, "optB88-vdW": -3.37, "RPBE": -2.68, "range": "0.74 eV, 23% of their mean size (0.20 eV without RPBE)", "signs": "agree"}, "in_rev-vdW-DF2": {"bonded": "Si to 1 Si", "bonds_to_the_slab_Å": {"Si2–Si(s)": [2.35]}, "own_bonds_Å": {"F1–Si2": 1.61, "Si2–H3": 1.49, "Si2–F4": 1.61}, "bader_charge_e": -0.12, "bader_charges_e": {"F1": -0.86, "Si2": 2.23, "H3": -0.64, "F4": -0.86}, "work_function_eV": {"clean": 4.58, "with_it": 4.93}, "largest_move_of_a_slab_atom_Å": 0.12, "wavenumbers_cm-1": "19 25 31 150 152 312 331 767 769 801 873 2149", "poses_and_their_eV_above_it_on_the_structures_mesh": [["Si to 1 Si", 0.0], ["Si to 1 Si", 0.02]], "structure_Å": "F1 0.00 0.00 3.06; Si2 -1.48 -0.19 2.46; H3 -2.08 -1.38 3.13; F4 -2.33 1.10 2.93; Si(s) -1.37 -0.23 0.12"}, "doubts": ["Some of these results are doubtful; see the notes after them."], "notes_on_the_results": {"doubts": ["In DFT 1 of its 5 starts didn't stay whole, and the lowest of those became SiHF* + F*, so this minimum may be a high and short-lived one, whose energy is no guide to how strongly the face binds it."]}, "run_times": ["a search for a fragment's poses with the learned potential PET-MAD (88 atoms): 191 s on 16 vCPUs (AMD EPYC).", "relaxations with a learned potential, and not DFT (88 atoms): 12 s on one shared H100.", "rev-vdW-DF2 relaxation of a slab, 6 runs (84 to 88 atoms): 23 to 114 s each on 16 vCPUs (AMD EPYC).", "rev-vdW-DF2 single point on a slab, with a search for lower electronic states, 3 runs (84 to 88 atoms): 16 to 193 s each on 16 vCPUs (AMD EPYC).", "r²SCAN+rVV10 single point on a slab, with a search for lower electronic states, 2 runs (84 to 88 atoms): 86 to 92 s each on 16 vCPUs (AMD EPYC).", "optB88-vdW single point on a slab, with a search for lower electronic states, 2 runs (84 to 88 atoms): 29 to 32 s each on 16 vCPUs (AMD EPYC).", "RPBE single point on a slab, with a search for lower electronic states, 2 runs (84 to 88 atoms): 25 to 41 s each on 16 vCPUs (AMD EPYC).", "rev-vdW-DF2 force constants of an adsorbate by finite differences in the DFT code (88 atoms): 204 s on 16 vCPUs (AMD EPYC)."]}